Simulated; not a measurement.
{"material": "amorphous Si₀.₅Zr₀.₅O₁.₄₅N₀.₃₆ on GaN", "family": "amorphous insulators on GaN and silicon carbide", "design": {"channel": "GaN", "host": "Zr", "guest": "Si", "share": 0.5, "nitrogen": 0.2}, "what": "one cell of amorphous Si₀.₅Zr₀.₅O₁.₄₅N₀.₃₆", "formula": "Zr19N14O55Si19", "method": "Quenched from the melt with the learned potential PET-MAD, which also gave the vibrations, and relaxed with its cell in r²SCAN (our DFT code). The gap with vibrations is from one snapshot, so its difference from the gap at rest is noisy. A gap is at Γ. It passes over one filled level for every 20 anions, and up to as many empty ones that are spread over fewer than ten atoms. The optical permittivity is from r²SCAN in VASP.", "check_against_measurements": {"summary": "Barriers for holes were compared with 18 photoemission values from three groups, mostly of simple oxides on GaN. A change of insulator within one group's values was 0.63 eV off, against 1.03 eV for predicting no change, but among the metal oxides alone it was hardly better than predicting no change. Barriers for electrons failed the same check (1.6 eV off, no better than no change), and oxynitrides, the interface's own dipole and the other properties are unchecked.", "properties": {"barrier for holes": {"bar": "missed, with an error in a change of 0.63 eV, where 0.5 was allowed and predicting no change gives 1.03", "least_change_taken_as_resolved": "0.65 eV"}}, "failed": {"barrier for electrons": "an error in a change of 1.63 eV, against a bar of 0.50 and 1.60 for predicting no change"}}, "known_limit": "Against 12 measured cases on GaN and SiC, ten of this method's conduction edges were within about 0.8 eV, as often high as low. MgO's was about 3 eV too low, and that of an oxide of Al and Ti 1.5 eV too high. So a change in the barrier for electrons between insulators was no better than predicting none.", "caveats": ["By our own rule, a cell is partly crystallised if its cations' strongest Bragg peak is over half a perfect crystal's. Glassy ones have 0.15 to 0.4 of it, and some lie between.", "The hybrid's gaps of these glasses can miss those of real films by about 2 eV either way. Silica's is 9.9 eV against a measured 8.9 (Afanas'ev and Stesmans, 2000), and MgO's barriers on GaN are 2.3 eV for holes and 0.1 for electrons, against a measured 1.2 and 2.8 (Supardan and colleagues, 2019)."], "quench_ps": 13.8, "partly_crystallised": false, "density_g_cm3": 3.792, "optical_permittivity_zz": 3.622, "gap_ev": {"r2scan": 3.748, "hse06": 4.705, "dielectric_dependent_pbe0": 5.701, "dielectric_dependent_pbe0_with_vibrations": 5.19}, "cations": {"Si": {"anions_around": 4.0, "median_bond_angstrom": 1.648}, "Zr": {"anions_around": 6.053, "median_bond_angstrom": 2.149}}, "largest_force_left_ev_angstrom": 0.034, "structure_from_learned_potential": {"lattice_angstrom": [[11.403, 0.0, 0.0], [0.0, 11.403, 0.0], [0.0, 0.0, 11.403]], "sites_fractional": [["O", 0.481, 0.1201, 0.7405], ["Zr", 0.1978, 0.075, 0.3403], ["O", 0.4733, 0.9117, 0.6488], ["O", 0.5111, 0.5205, 0.4182], ["Si", 0.0078, 0.841, 0.5607], ["Si", 0.0983, 0.4224, 0.6298], ["Si", 0.6164, 0.404, 0.9112], ["Si", 0.2549, 0.2815, 0.912], ["Si", 0.4424, 0.7713, 0.6632], ["Zr", 0.7988, 0.4411, 0.2951], ["N", 0.0375, 0.132, 0.3899], ["O", 0.1707, 0.2328, 0.1824], ["O", 0.6198, 0.3445, 0.3001], ["O", 0.6885, 0.9209, 0.5314], ["O", 0.0968, 0.7522, 0.6183], ["O", 0.9718, 0.3307, 0.9894], ["O", 0.9884, 0.5082, 0.5983], ["Zr", 0.0923, 0.3759, 0.1255], ["O", 0.8783, 0.7786, 0.5236], ["O", 0.711, 0.7266, 0.3973], ["O", 0.1368, 0.1998, 0.9022], ["O", 0.6741, 0.1267, 0.9506], ["O", 0.3733, 0.5728, 0.0749], ["Si", 0.6235, 0.2925, 0.1628], ["O", 0.7798, 0.0575, 0.7185], ["N", 0.4006, 0.3373, 0.5513], ["O", 0.9908, 0.8025, 0.0586], ["O", 0.3522, 0.5463, 0.8468], ["O", 0.381, 0.3951, 0.2487], ["N", 0.4289, 0.743, 0.5175], ["O", 0.2989, 0.281, 0.7733], ["O", 0.9925, 0.6669, 0.8043], ["Zr", 0.2752, 0.3996, 0.4123], ["Zr", 0.8525, 0.5837, 0.5332], ["Zr", 0.3902, 0.4311, 0.7177], ["O", 0.1068, 0.7043, 0.2808], ["O", 0.9093, 0.2512, 0.5627], ["N", 0.2192, 0.502, 0.6633], ["O", 0.3104, 0.2143, 0.3595], ["Zr", 0.6089, 0.0406, 0.6306], ["O", 0.3195, 0.0513, 0.1805], ["Si", 0.2828, 0.5427, 0.9707], ["O", 0.4374, 0.0072, 0.9745], ["O", 0.3956, 0.8436, 0.1215], ["N", 0.084, 0.9512, 0.2255], ["O", 0.5491, 0.7051, 0.7274], ["O", 0.9141, 0.1941, 0.8327], ["Zr", 0.9857, 0.6478, 0.9981], ["Si", 0.8833, 0.956, 0.754], ["N", 0.5821, 0.3937, 0.0592], ["Zr", 0.9347, 0.0395, 0.2726], ["Zr", 0.4995, 0.5132, 0.1827], ["Si", 0.4925, 0.8293, 0.222], ["N", 0.9194, 0.0824, 0.0984], ["O", 0.8203, 0.9288, 0.3443], ["Zr", 0.3997, 0.9216, 0.4683], ["Zr", 0.8033, 0.2465, 0.6963], ["O", 0.2668, 0.0456, 0.5167], ["Si", 0.0021, 0.2642, 0.4496], ["O", 0.2153, 0.9461, 0.0014], ["O", 0.4896, 0.0885, 0.5093], ["Zr", 0.3562, 0.2288, 0.1822], ["Zr", 0.1781, 0.6575, 0.7466], ["O", 0.3198, 0.7571, 0.7322], ["N", 0.4869, 0.6896, 0.2849], ["O", 0.8185, 0.8298, 0.767], ["Zr", 0.5072, 0.1515, 0.915], ["Si", 0.7712, 0.8474, 0.446], ["O", 0.6127, 0.5396, 0.8693], ["O", 0.7666, 0.2816, 0.1527], ["Si", 0.0233, 0.2779, 0.8655], ["O", 0.9691, 0.9527, 0.6387], ["N", 0.1248, 0.3327, 0.5113], ["O", 0.7355, 0.3394, 0.8563], ["Si", 0.4259, 0.6372, 0.4163], ["Si", 0.8479, 0.6917, 0.799], ["Zr", 0.0427, 0.9617, 0.0261], ["Si", 0.0428, 0.576, 0.2716], ["Si", 0.6283, 0.5873, 0.7356], ["Si", 0.3388, 0.9627, 0.0661], ["O", 0.3524, 0.2193, 0.9938], ["O", 0.1711, 0.6321, 0.9415], ["N", 0.2171, 0.4058, 0.9887], ["O", 0.5067, 0.3363, 0.8445], ["Si", 0.6477, 0.6932, 0.2714], ["O", 0.0515, 0.8786, 0.4331], ["N", 0.7696, 0.6113, 0.6989], ["Zr", 0.5878, 0.3827, 0.4899], ["N", 0.9865, 0.5333, 0.1395], ["N", 0.751, 0.453, 0.4707], ["O", 0.0453, 0.3601, 0.7538], ["O", 0.5606, 0.4872, 0.6529], ["Si", 0.1258, 0.8396, 0.3162], ["O", 0.6566, 0.2265, 0.6039], ["O", 0.6323, 0.8104, 0.1868], ["O", 0.9291, 0.5748, 0.3605], ["O", 0.2581, 0.8803, 0.3559], ["Zr", 0.8254, 0.1946, 0.0033], ["O", 0.9613, 0.9756, 0.8683], ["O", 0.9368, 0.3295, 0.338], ["Zr", 0.3615, 0.1715, 0.6031], ["O", 0.5326, 0.1847, 0.1526], ["O", 0.2996, 0.5735, 0.4117], ["O", 0.8223, 0.6581, 0.9342], ["O", 0.1387, 0.4669, 0.2863], ["O", 0.4898, 0.9287, 0.3225], ["N", 0.6848, 0.565, 0.2178]]}, "structure_after_r2scan": {"lattice_angstrom": [[11.25, 0.276, 0.087], [0.276, 12.12, -0.129], [0.087, -0.129, 10.744]], "sites_fractional": [["O", 0.4984, 0.1233, 0.7418], ["Zr", 0.215, 0.0659, 0.3516], ["O", 0.4522, 0.8948, 0.6876], ["O", 0.5073, 0.53, 0.3975], ["Si", 0.9947, 0.8248, 0.5598], ["Si", 0.0988, 0.415, 0.629], ["Si", 0.6259, 0.3995, 0.9035], ["Si", 0.2569, 0.2834, 0.9123], ["Si", 0.4207, 0.7622, 0.6811], ["Zr", 0.8165, 0.4738, 0.2876], ["N", 0.048, 0.1354, 0.3892], ["O", 0.1848, 0.2549, 0.2056], ["O", 0.6403, 0.3574, 0.2978], ["O", 0.6453, 0.878, 0.5378], ["O", 0.0787, 0.7207, 0.5886], ["O", 0.9704, 0.3074, 0.9981], ["O", 0.9934, 0.5128, 0.6374], ["Zr", 0.0789, 0.3721, 0.1428], ["O", 0.8613, 0.7794, 0.5265], ["O", 0.718, 0.7369, 0.3583], ["O", 0.1492, 0.1979, 0.9007], ["O", 0.689, 0.1265, 0.9287], ["O", 0.3568, 0.5561, 0.0809], ["Si", 0.6404, 0.2914, 0.1614], ["O", 0.7759, 0.0511, 0.6959], ["N", 0.4154, 0.344, 0.5371], ["O", 0.0016, 0.8, 0.0605], ["O", 0.3358, 0.5396, 0.8399], ["O", 0.3881, 0.3877, 0.263], ["N", 0.4381, 0.742, 0.5247], ["O", 0.3098, 0.2827, 0.7676], ["O", 0.966, 0.6959, 0.8015], ["Zr", 0.2748, 0.4329, 0.4288], ["Zr", 0.8614, 0.5918, 0.554], ["Zr", 0.3955, 0.4226, 0.7142], ["O", 0.1137, 0.7099, 0.2787], ["O", 0.9054, 0.2639, 0.5453], ["N", 0.2246, 0.4899, 0.6351], ["O", 0.3405, 0.1865, 0.3819], ["Zr", 0.5983, 0.9903, 0.675], ["O", 0.3186, 0.0592, 0.1789], ["Si", 0.2647, 0.5282, 0.9712], ["O", 0.4491, 0.0237, 0.9715], ["O", 0.3838, 0.8554, 0.1007], ["N", 0.1023, 0.9441, 0.2277], ["O", 0.5169, 0.6979, 0.7657], ["O", 0.9284, 0.1889, 0.8129], ["Zr", 0.9687, 0.6558, 0.0021], ["Si", 0.8681, 0.9583, 0.7623], ["N", 0.5918, 0.3858, 0.0574], ["Zr", 0.9453, 0.022, 0.3004], ["Zr", 0.4982, 0.5048, 0.1848], ["Si", 0.4845, 0.8237, 0.1988], ["N", 0.9318, 0.0662, 0.1231], ["O", 0.8045, 0.9436, 0.3725], ["Zr", 0.4217, 0.9108, 0.4754], ["Zr", 0.7927, 0.2354, 0.6823], ["O", 0.2898, 0.041, 0.5284], ["Si", 0.0075, 0.2698, 0.4321], ["O", 0.2183, 0.9674, 0.9798], ["O", 0.5199, 0.0557, 0.5236], ["Zr", 0.3661, 0.2306, 0.2022], ["Zr", 0.159, 0.6371, 0.731], ["O", 0.2863, 0.7422, 0.7283], ["N", 0.4816, 0.6945, 0.2684], ["O", 0.7819, 0.8533, 0.7807], ["Zr", 0.5176, 0.1654, 0.9257], ["Si", 0.7521, 0.8423, 0.4428], ["O", 0.6157, 0.531, 0.8794], ["O", 0.7768, 0.2549, 0.1384], ["Si", 0.0293, 0.2682, 0.8622], ["O", 0.9747, 0.9222, 0.6636], ["N", 0.1214, 0.3418, 0.4947], ["O", 0.7448, 0.3414, 0.8327], ["Si", 0.4255, 0.6468, 0.4103], ["Si", 0.8182, 0.7201, 0.8099], ["Zr", 0.05, 0.9508, 0.0342], ["Si", 0.0533, 0.5886, 0.2734], ["Si", 0.6126, 0.5944, 0.7481], ["Si", 0.3405, 0.9784, 0.0534], ["O", 0.3579, 0.2319, 0.0035], ["O", 0.1467, 0.613, 0.9347], ["N", 0.2038, 0.4018, 0.9875], ["O", 0.5163, 0.3362, 0.8359], ["Si", 0.6433, 0.6921, 0.2397], ["O", 0.0394, 0.8786, 0.4325], ["N", 0.7473, 0.6388, 0.707], ["Zr", 0.6, 0.4003, 0.4865], ["N", 0.9762, 0.5411, 0.1469], ["N", 0.7611, 0.4829, 0.4701], ["O", 0.0625, 0.3522, 0.7568], ["O", 0.5546, 0.5035, 0.6514], ["Si", 0.1374, 0.8367, 0.3204], ["O", 0.6538, 0.2641, 0.581], ["O", 0.6203, 0.7948, 0.1434], ["O", 0.946, 0.5866, 0.3778], ["O", 0.2645, 0.8738, 0.3742], ["Zr", 0.848, 0.1603, 0.9982], ["O", 0.9227, 0.9936, 0.8925], ["O", 0.9544, 0.3384, 0.3078], ["Zr", 0.394, 0.1751, 0.5762], ["O", 0.5455, 0.1936, 0.1527], ["O", 0.2951, 0.5964, 0.414], ["O", 0.7994, 0.6892, 0.9537], ["O", 0.1504, 0.4839, 0.2819], ["O", 0.4926, 0.9169, 0.3084], ["N", 0.6841, 0.5638, 0.1996]]}, "run_times": ["r²SCAN and HSE06 on the channel's crystal in our DFT code (4 atoms): 11 s on 16 vCPUs (Intel Xeon).", "melt, quench and vibrations of the glass with PET-MAD, 6 runs (107 atoms): 1,983 to 2,077 s each on 4 vCPUs (AMD EPYC).", "r²SCAN relaxation of the glass in our DFT code, 6 runs (107 atoms): 164 to 730 s each on 16 vCPUs (AMD EPYC, Intel Xeon).", "levels of the glass in our DFT code, once with HSE06 and twice with dielectric-dependent PBE0, 6 runs (107 atoms): 337 to 569 s each on 16 vCPUs (Intel Xeon).", "melt and quench of the insulator on the channel with PET-MAD, 10 runs (289 atoms): 852 to 2,166 s each on 16 vCPUs (AMD EPYC, Intel Xeon).", "r²SCAN relaxation of the stack in our DFT code, 10 runs (379 atoms): 428 to 929 s each on 16 vCPUs (Intel Xeon)."]}